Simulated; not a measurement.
{"formula": "PdPt3In", "space_group": "Pnma", "property": "orbital make-up of the electronic states", "method": {"name": "r²SCAN, with Löwdin's projections of the states", "program": "our DFT code", "known_error": "In our tests on 61 crystals, our DFT code and VASP agreed within 0.05 eV on a centre and 1 point on a share nine times in ten, but another choice of orbitals often changes a share by 10 to 60% of itself, and typically moves a centre by 0.1 eV, or by 0.3 for an early metal's d and 0.7 for a metal's p."}, "notes": ["Our DFT code projects the states on free atoms' orbitals, made orthogonal by Löwdin's method, and our own script averages over energy, so counts and shares are approximate.", "A shell's centre is the mean energy of the middle 80% of its filled states, over all its element's atoms, and its marks are the means around their 10% and 90% points. Its count includes its share of the bonds, so a formally empty shell has one too.", "Energies are from the Fermi level, and states are counted down to −12 eV, or −17 for In 5s and In 5p. A shell may have gaps between its marks, so its centre is a mean and needn't be a level. Weight in a distant band can pull a mark far out, and the centre too.", "Densities of states are of both spins, and are converged to about 5%, except beside narrow peaks and in dips. Those at the Fermi level are averaged over about 0.1 eV, so beside a steep edge they take in its tail.", "The rest of the states lies in shells that aren't named, such as most elements' outer s, or in no orbital, as between the atoms. Most metals' empty p shells aren't projected on, so their neighbours' counts and shares take in part of that weight.", "These states are calculated without spin–orbit coupling, which would split In 5p and Pt 5d."], "values": {"filled_shells": {"Pd 4d": {"electrons_per_atom": 9.3, "centre_eV": -2.67, "lower_mark_eV": -5.0, "upper_mark_eV": -0.7}, "Pt 5d": {"electrons_per_atom": 9.0, "centre_eV": -3.08, "lower_mark_eV": -5.3, "upper_mark_eV": -0.8}, "In 5s": {"electrons_per_atom": 1.1, "centre_eV": -6.79, "lower_mark_eV": -9.0, "upper_mark_eV": -1.4}, "In 5p": {"electrons_per_atom": 2.1, "centre_eV": -4.53, "lower_mark_eV": -7.2, "upper_mark_eV": -1.5}}, "states_at_the_fermi_level_per_eV_per_atom": 0.86, "mean_states_per_eV_per_atom_in_ranges_from_the_fermi_level": {"−1.5 to 0 eV": 1.18, "−0.3 to 0 eV": 0.95, "0 to 0.3 eV": 0.59, "0 to 1.5 eV": 0.36}, "shares_at_the_fermi_level_percent": {"Pt 5d": 65, "Pd 4d": 22, "In 5s": 4, "In 5p": 3, "the rest": 7}, "states_at_the_fermi_level_per_eV_per_atom_of_its_element": {"Pd 4d": 0.94, "Pt 5d": 0.92, "In 5s": 0.15, "In 5p": 0.14}}, "structure": {"cell": {"a": 5.658, "b": 4.007, "c": 14.06}, "sites": [["Pd", "4c", 0.1215, 0.25, 0.0492], ["Pt", "4c", 0.1189, 0.25, 0.2496], ["Pt", "4c", 0.131, 0.25, 0.85], ["Pt", "4c", 0.1275, 0.25, 0.4484], ["In", "4c", 0.1338, 0.25, 0.6469]], "relaxed_in": "r²SCAN", "starting_structure": "a calculated one from the Alexandria database"}, "ground_state": {"method": "r²SCAN", "program": "our DFT code", "energy_above_hull_meV_per_atom": 20, "magnetic_order": "none"}, "notes_on_the_results": {"notes": ["Within 1.5 eV of the Fermi level the density of states, per eV and atom and averaged over about 0.1 eV, is highest (1.62) at −1.40 eV. Within 1.5 eV of the Fermi level it is lowest (0.25) at the upper end of that range."]}, "run_times": {"this_property": ["Our DFT code, r²SCAN single point with density of states (20 atoms, 189 k-points, 960-point k-mesh for the density of states): 2.9 min on 16 vCPUs (Intel Xeon)."]}}